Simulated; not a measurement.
{"formula": "Ag2ZnAl", "space_group": "Pmm2", "property": "orbital make-up of the electronic states", "method": {"name": "r²SCAN, with Löwdin's projections of the states", "program": "our DFT code", "known_error": "In our tests on 61 crystals, our DFT code and VASP agreed within 0.05 eV on a centre and 1 point on a share nine times in ten, but another choice of orbitals often changes a share by 10 to 60% of itself, and typically moves a centre by 0.1 eV, or by 0.3 for an early metal's d and 0.7 for a metal's p."}, "notes": ["Our DFT code projects the states on free atoms' orbitals, made orthogonal by Löwdin's method, and our own script averages over energy, so counts and shares are approximate.", "A shell's centre is the mean energy of the middle 80% of its filled states, over all its element's atoms, and its marks are the means around their 10% and 90% points. Its count includes its share of the bonds, so a formally empty shell has one too.", "In our tests against measurement (in arXiv:1505.05245 and arXiv:2007.11150), r²SCAN put the d states of Zn and Cd 1.6 to 3.2 eV too high.", "Energies are from the Fermi level, and states are counted down to −12 eV, or −17 for Zn 3d and Al 3p. A shell may have gaps between its marks, so its centre is a mean and needn't be a level. Weight in a distant band can pull a mark far out, and the centre too.", "Densities of states are of both spins, and are converged to about 5%, except beside narrow peaks and in dips. Those at the Fermi level are averaged over about 0.1 eV, so beside a steep edge they take in its tail."], "caution": "Some of these results are doubtful; see the notes after them.", "structure": {"cell": {"a": 3.104, "b": 3.677, "c": 5.623}, "sites": [["Ag", "1a", 0, 0, 0], ["Ag", "1d", 0.5, 0.5, 0.2831], ["Zn", "1a", 0, 0, 0.5097], ["Al", "1d", 0.5, 0.5, 0.7694]], "relaxed_in": "r²SCAN", "starting_structure": "a calculated one from the Alexandria database"}, "values": {"filled_shells": {"Ag 4d": {"electrons_per_atom": 9.8, "centre_eV": -5.46, "lower_mark_eV": -6.8, "upper_mark_eV": -4.2}, "Zn 3d": {"electrons_per_atom": 10.0, "centre_eV": -7.75, "lower_mark_eV": -8.0, "upper_mark_eV": -7.0}, "Al 3p": {"electrons_per_atom": 2.7, "centre_eV": -3.89, "lower_mark_eV": -7.8, "upper_mark_eV": -0.7}}, "states_at_the_fermi_level_per_eV_per_atom": 0.26, "mean_states_per_eV_per_atom_in_ranges_from_the_fermi_level": {"−1.5 to 0 eV": 0.3, "−0.3 to 0 eV": 0.29, "0 to 0.3 eV": 0.26, "0 to 1.5 eV": 0.22}, "shares_at_the_fermi_level_percent": {"Al 3p": 35, "Ag 4d": 8, "Zn 3d": 1, "the rest": 56}, "states_at_the_fermi_level_per_eV_per_atom_of_its_element": {"Ag 4d": 0.041, "Zn 3d": 0.009, "Al 3p": 0.37}}, "ground_state": {"method": "r²SCAN", "program": "our DFT code", "energy_above_hull_meV_per_atom": 27, "magnetic_order": "none"}, "notes_on_the_results": {"notes": ["Within 1.5 eV of the Fermi level the density of states, per eV and atom and averaged over about 0.1 eV, is highest (0.33) at −0.60 eV. Within 1.5 eV of the Fermi level it is lowest (0.18) at +0.70 eV.", "The rest of the states lies in shells that aren't named, such as most elements' outer s, or in no orbital, as between the atoms. At the Fermi level it is so large that the named shells are a poor description. Most metals' empty p shells aren't projected on, so their neighbours' counts and shares take in part of that weight.", "The remaining notes are on the crystal's structure and ground state.", "Learned potentials relaxed some other structures of this formula and put them higher, and DFT didn't calculate them, so one may still be lower."]}, "run_times": {"this_property": ["Our DFT code, r²SCAN single point with density of states (4 atoms, 770 k-points, 4,536-point k-mesh for the density of states): 55 s on 4 vCPUs (AMD EPYC)."]}}